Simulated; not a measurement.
{"formula": "Ti5Ga4", "space_group": "P6_3/mcm", "property": "relaxed structure and formation energy", "method": {"name": "r²SCAN", "program": "dft", "known_error": "On alloys and other crystals with few anions or none in our tests, it missed measured formation enthalpies by 0.05 eV per atom and volumes by 1.5% on average. Its competing phases and elements may have used one too. Put on one zero, their energies agreed within 0.13 meV per atom in nine of ten, but about one magnetic run in fifty ended in another state."}, "notes": ["A learned potential took the relaxation's first steps, and DFT finished it. No distortion of lower symmetry was looked for, except any that an order of spins or orbitals brings, so the crystal may be unstable against one.", "The hull is built from a list of measured and predicted phases of these elements, in the same method. Most of those were relaxed by a learned potential and then loosely by DFT, which in a few left the potential's cell as it was.", "In our tests the cohesive energies of 22 transition metals missed by 0.4 eV per atom on average, and a compound carries its elements' errors in proportion.", "The states at the Fermi level are averaged over about 0.1 eV.", "A label such as Ti1 counts that element's sites, in the structure's order.", "The formation energy is relative to ω-Ti (lower in r²SCAN than its usual form) and α-Ga.", "Our list of phases has no other structure of this formula, so none was compared.", "r²SCAN can give a metal moments that are too large, or that the real one lacks, and can choose the wrong order."], "caution": "Some of these results are doubtful; see the notes after them.", "values": {"formation_energy_eV_per_atom": -0.5, "energy_above_hull_meV_per_atom": 18, "cohesive_energy_eV_per_atom": 4.36, "band_gap_eV": 0.0, "states_at_fermi_level_per_eV_per_atom": 0.84, "unenhanced_sommerfeld_coefficient_mJ_per_K2_per_mol_of_atoms": 1.97, "density_g_per_cm3": 5.98, "volume_Å3_per_atom": 16.0, "magnetic_order": "ferromagnetic", "kind_of_order_is_decided_in_this_method": false, "net_moment_μB_per_formula_unit": 2.45, "dimensions_of_bonding": 3, "is_polar": false, "nearest_neighbours_Å": {"Ti–Ga": 2.58, "Ti–Ti": 2.71}, "neighbours": {"Ti1": "8 Ti (2 at 2.71 and 6 at 3.15 Å) and 6 Ga at 2.80 Å", "Ti2": "7 Ga at 2.58 to 2.82 Å and 8 Ti (4 at 3.15 and 4 at 3.49 Å)", "Ga1": "6 Ti at 2.58 Å and 2 Ga at 2.71 Å", "Ga2": "9 Ti at 2.65 to 2.82 Å"}, "lowest_mixture_of_other_formulas": [{"formula": "TiGa", "space_group": "P4/mmm", "share_of_atoms": 0.556, "formation_energy_eV_per_atom": -0.527, "structure_is_from": "the Materials Project"}, {"formula": "Ti5Ga3", "space_group": "I4/mcm", "share_of_atoms": 0.444, "formation_energy_eV_per_atom": -0.507, "structure_is_from": "the Materials Project"}], "energy_above_that_mixture_meV_per_atom": 18}, "measured": ["Measured at an unlisted temperature: a = 7.861 Å and c = 5.452 Å (Schubert et al., Naturwissenschaften 49, 57, 1962; COD 1522851). The relaxed volume is 1.3% smaller. In the measured cell, the relaxed fractional coordinates put every atom within 0.08 Å of its measured place.", "Measured: volume 16.21 Å³/atom (diffraction)."], "structure": {"cell": {"a": 7.831, "c": 5.423}, "sites": [["Ti", "4d", "1/3", "2/3", 0], ["Ti", "6g", 0.2807, 0, 0.25], ["Ga", "2b", 0, 0, 0], ["Ga", "6g", 0.6196, 0, 0.25]], "relaxed_in": "r²SCAN", "before_relaxation": {"source": "a measured one from the Crystallography Open Database", "space_group": "P6_3/mcm", "cell": {"a": 7.861, "c": 5.452}, "sites": [["Ti", "4d", "1/3", "2/3", 0], ["Ti", "6g", 0.29, 0, 0.25], ["Ga", "2b", 0, 0, 0], ["Ga", "6g", 0.62, 0, 0.25]]}}, "notes_on_the_results": {"notes": ["The relaxed crystal is itself among the listed phases, one from the Materials Project, and the Materials Project or the COD lists a sample in its space group.", "The magnetic order is undecided, since the lowest states are too close to rank with confidence."]}, "run_times": {"relaxation_and_ground_state": ["r²SCAN single point, 2 runs (18 atoms): 14 s (200 k-points, light settings) and 21 s (45 k-points, spin-polarised) on 4 vCPUs (AMD EPYC).", "r²SCAN single point, 13 runs (spin-polarised): from 9 s (18 atoms, 200 k-points, light settings) to 92 s (36 atoms, 144 k-points, light settings) on 16 vCPUs (AMD EPYC), summing to 9.9 min.", "r²SCAN relaxation, 3 runs (spin-polarised): from 19 s (18 atoms, 175 k-points, 6 steps) to 89 s (36 atoms, 100 k-points, 5 steps) on 16 vCPUs (AMD EPYC), summing to 2.5 min.", "r²SCAN single point, 4 runs (spin-polarised, light settings): from 38 s (18 atoms, 200 k-points) to 2.3 min (36 atoms, 144 k-points) on 16 vCPUs (AMD EPYC), summing to 6.5 min.", "r²SCAN single point with band energies (18 atoms, 480 k-points, bands at 96 k-points, spin-polarised): 40 s on 16 vCPUs (AMD EPYC).", "Together these used 5.2 vCPU-hours."]}}